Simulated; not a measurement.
{"formula": "Ta2Ru3", "space_group": "I4/mmm", "property": "optical response and colour of a metal", "method": {"name": "r²SCAN", "program": "dft", "known_error": "In our tests on 21 metals, its reflectance near 633 nm missed the measured one by 4 percentage points in the median, but by 19 to 28 in copper, TiN and AuAl₂, and in an earlier test by 38 in VN."}, "notes": ["The spectrum is that of independent particles, without local fields or spin–orbit coupling. The free electrons' damping isn't calculated, but taken as 0.1 eV. The transitions between bands are smeared by 0.1 eV, and their lifetimes, which would smooth peaks and dips, are left out.", "A reflectance is a flat surface's at normal incidence, and the colour is that of its mirror reflection in daylight. They and ε are means over polarisations. The film is free-standing and has that mean ε, and the sunlight is AM1.5G. The sphere is far smaller than the wavelength, and a value for a range is a mean over photon energy. The dip is the lowest clear local minimum from 390 to 750 nm, and its place is only rough.", "These are the figures of the magnetic order that is given, and can change much with that order. The plasma energy and colour can be far off if the moments are false.", "The lowest plasmon is taken as the first energy at which ε₁ rises through zero with an ε₂ under 2, or under 5 if that zero is sharp. The strongest peak of energy loss can lie far higher. Over 8 eV ε₁ often grazes zero, so the plasmon can be many eV wide, and another zero could have counted. Its energy hasn't been tested against measurement."], "caution": "The crystal's structure or ground state is in some doubt; see the notes after the results.", "structure": {"cell": {"a": 3.165, "c": 15.589}, "sites": [["Ta", "4e", 0, 0, 0.3941], ["Ru", "2a", 0, 0, 0], ["Ru", "4e", 0, 0, 0.1893]], "relaxed_in": "r²SCAN", "starting_structure": "a calculated one, made by putting other elements into a structure from the Materials Project or the Crystallography Open Database and relaxing it with the learned potential PET-OMat"}, "values": {"unscreened_plasma_energy_of_free_electrons_eV": 2.95, "least_unscreened_plasma_energy_over_polarisations_eV": 2.09, "polarisation_of_plasmon_and_onset": "across c", "lowest_plasmon_eV": 16.24, "interband_onset_eV": null, "reflectance_percent": {"450 nm": 54, "550 nm": 55, "633 nm": 54, "650 nm": 54}, "permittivity_at_633_nm": {"ε1": 15, "ε2": 27}, "dip_in_reflectance": {"wavelength_nm": 470, "reflectance_percent": 53}, "interband_ε2": {"0.5 eV": 54, "0.75 eV": 44, "1 eV": 38, "1.25 eV": 39, "1.5 eV": 30, "2 eV": 27, "3 eV": 27, "5 eV": 15}, "colour_CIELAB": {"L*": 79, "a*": 0, "b*": 1, "C*": 1}, "sunlight_absorbed_by_an_opaque_piece_percent": 43, "daylight_through_a_10_nm_film_percent": 15, "width_of_hyperbolic_range_eV": 0.0, "absorption_of_a_small_sphere_in_water_um2_per_um3": {"400 to 700 nm": 7.4, "700 to 1350 nm": 3.3}, "mean_interband_ε2_from_800_to_2500_nm": 40}, "ground_state": {"method": "r²SCAN", "program": "dft", "energy_above_hull_meV_per_atom": 103, "magnetic_order": "ferromagnetic", "kind_of_order_is_decided_in_this_method": false}, "notes_on_the_results": {"notes": ["The free electrons' plasma energy is 2.95 eV (3.3 across c and 2.1 along c). The plasmon is given for light polarised across c, where the crystal conducts best. That polarisation's ε₁ first rises through zero at 0.42 eV, but with an ε₂ of 82 that is too damped to count as a plasmon. The lowest zero that is sharp, or has little loss, is the plasmon at 16.24 eV.", "Up to 8 eV, the mean ε₂ of the transitions between bands has a local peak of 31 at 3.4 eV. For light polarised across c, the ε₂ of the transitions between bands is already over 1 at 0.3 eV, the lowest energy that is looked at, so no onset is given. A clear window, in which it stays under 1 just above the plasmon, is looked for only where the plasmon lies under 5 eV.", "At 633 nm, depending on the polarisation, it reflects 55% across c and 53% along c, a contrast of 2 points.", "The absorption of a small sphere of it in water has no strong, clear peak between 0.5 and 5 eV, but rises to 37 μm² per μm³ by 5 eV. The sphere's plasmon needs ε₁ near −3.5 and a small ε₂.", "From 0.3 eV, the lowest energy that is looked at, to 0.42 eV, ε₁ is negative for one polarisation and positive for another, and that is the widest of several such stretches. But to count as hyperbolic it has to be larger in size than ε₂ in both, and no such range is 0.05 eV wide. Within that stretch it comes nearest at 0.30 eV, where ε is −32 + 109i across c and 19 + 50i along c.", "The remaining notes are on the crystal's structure and ground state.", "The magnetic order is undecided, since the lowest states are too close to rank with confidence. DFT often gives a metal weak moments that the real one lacks, so this one's may not be real."]}, "run_times": {"this_property": ["r²SCAN single point with independent-particle optics (5 atoms, 1,152 k-points, 50 empty bands, spin-polarised): 9.6 min on 4 vCPUs (AMD EPYC)."]}}